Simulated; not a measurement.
{"formula": "ScWMn", "space_group": "Imma", "property": "electric field gradients and quadrupole couplings", "method": {"name": "r²SCAN", "program": "dft", "known_error": "In our tests on 74 crystals, none a known magnet or with a U, 83 quadrupole couplings lay typically 10% from the measured ones, but small ones can be far off, and in four salts with nearly degenerate d orbitals Fe's Mössbauer splittings were mostly 1.6 to 3 times too large."}, "notes": ["The gradients are for atoms at rest. Vzz is the tensor's principal value of largest size. A coupling is the size of eQVzz/h, for the isotope's tabulated quadrupole moment Q (Stone, IAEA, INDC(NDS)-0833, 2021).", "Spin–orbit coupling is left out, which can move the gradients at and beside W. In our tests it moved some heavy elements' by next to nothing, and Bi's in Bi₂Se₃ by over half.", "We haven't compared a gradient at W with measurement, so the known error doesn't cover it.", "The gradients are those of the magnetic state, whose order, uneven filling of the orbitals or slight distortion can give a site a gradient or an asymmetry that the structure's symmetry forbids. Where it makes a site's atoms differ, the largest is given. An NQR line leaves out the hyperfine field of that order, which would split it.", "The remaining notes are on the crystal's structure and ground state.", "r²SCAN can give a metal moments that are too large, or that the real one lacks, and can choose the wrong order."], "caution": "Some of these results are doubtful; see the notes after them.", "values": {"sites": {"Sc": {"Vzz_1e21_V_per_m2": 1.16, "asymmetry": 0.78, "Vzz_axis": "along b", "isotope": "45Sc", "quadrupole_coupling_size_MHz": 6.17, "highest_NQR_line_MHz": 1.24}, "W": {"Vzz_1e21_V_per_m2": 15.2, "asymmetry": 0.84}, "Mn": {"Vzz_1e21_V_per_m2": -3.93, "asymmetry": 0.11, "isotope": "55Mn", "quadrupole_coupling_size_MHz": 31.4, "highest_NQR_line_MHz": 9.39}}}, "structure": {"cell": {"a": 5.308, "b": 5.143, "c": 7.414}, "sites": [["Sc", "4e", 0, 0.25, 0.6248], ["W", "4a", 0, 0, 0], ["Mn", "4c", 0.25, 0.25, 0.25]], "relaxed_in": "r²SCAN", "starting_structure": "a calculated one from the Alexandria database"}, "ground_state": {"method": "r²SCAN", "program": "dft", "energy_above_hull_meV_per_atom": 115, "magnetic_order": "antiferromagnetic"}, "notes_on_the_results": {"notes": ["At W and Mn, a coarser mesh of k-points may change the gradient by up to a quarter, or by 0.04 × 10²¹ V/m² where it is small.", "Where the asymmetry is near 1, Vzz's sign and axis say little."]}, "run_times": {"this_property": ["r²SCAN single point with electric field gradients, 2 runs (12 atoms, spin-polarised): 24 s (420 k-points) and 53 s (972 k-points) on 16 vCPUs."]}}